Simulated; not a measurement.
{"formula": "Mn2Pt5Ge", "space_group": "Pbam", "property": "orbital make-up of the electronic states", "method": {"name": "r²SCAN, with Löwdin's projections of the states", "program": "our DFT code", "known_error": "In our tests on 61 crystals, our DFT code and VASP agreed within 0.05 eV on a centre and 1 point on a share nine times in ten, but another choice of orbitals often changes a share by 10 to 60% of itself, and typically moves a centre by 0.1 eV, or by 0.3 for an early metal's d and 0.7 for a metal's p."}, "notes": ["Our DFT code projects the states on free atoms' orbitals, made orthogonal by Löwdin's method, and our own script averages over energy, so counts and shares are approximate.", "A shell's centre is the mean energy of the middle 80% of its filled states, over all its element's atoms, and its marks are the means around their 10% and 90% points. Its count includes its share of the bonds, so a formally empty shell has one too.", "Energies are from the Fermi level, and states are counted down to −12 eV, or −17 for Ge 4s and Ge 4p. A shell may have gaps between its marks, so its centre is a mean and needn't be a level. Weight in a distant band can pull a mark far out, and the centre too.", "Densities of states are of both spins, and are converged to about 5%, except beside narrow peaks and in dips. Those at the Fermi level are averaged over about 0.1 eV, so beside a steep edge they take in its tail.", "The rest of the states lies in shells that aren't named, such as most elements' outer s, or in no orbital, as between the atoms. Most metals' empty p shells aren't projected on, so their neighbours' counts and shares take in part of that weight.", "These states are calculated without spin–orbit coupling, which would split Pt 5d.", "The remaining notes are on the crystal's structure and ground state.", "r²SCAN can give a metal moments that are too large, or that the real one lacks, and can choose the wrong order."], "structure": {"cell": {"a": 5.523, "b": 10.799, "c": 4.011}, "sites": [["Mn", "4g", 0.1896, 0.1399, 0], ["Pt", "2b", 0, 0, 0.5], ["Pt", "4g", 0.2004, 0.3924, 0], ["Pt", "4h", 0.0533, 0.7417, 0.5], ["Ge", "2d", 0, 0.5, 0.5]], "relaxed_in": "r²SCAN", "starting_structure": "a calculated one from the Alexandria database"}, "values": {"filled_shells": {"Mn 3d": {"electrons_per_atom": 5.5, "centre_eV": -3.14, "lower_mark_eV": -5.5, "upper_mark_eV": -1.3}, "Pt 5d": {"electrons_per_atom": 9.1, "centre_eV": -3.73, "lower_mark_eV": -6.1, "upper_mark_eV": -1.4}, "Ge 4s": {"electrons_per_atom": 1.4, "centre_eV": -10.13, "lower_mark_eV": -11.6, "upper_mark_eV": -3.3}, "Ge 4p": {"electrons_per_atom": 2.9, "centre_eV": -5.21, "lower_mark_eV": -7.7, "upper_mark_eV": -1.3}}, "states_at_the_fermi_level_per_eV_per_atom": 0.15, "mean_states_per_eV_per_atom_in_ranges_from_the_fermi_level": {"−1.5 to 0 eV": 0.63, "−0.3 to 0 eV": 0.2, "0 to 0.3 eV": 0.16, "0 to 1.5 eV": 0.4}, "shares_at_the_fermi_level_percent": {"Pt 5d": 45, "Mn 3d": 14, "Ge 4p": 14, "Ge 4s": 2, "the rest": 25}, "states_at_the_fermi_level_per_eV_per_atom_of_its_element": {"Mn 3d": 0.084, "Pt 5d": 0.11, "Ge 4s": 0.028, "Ge 4p": 0.16}}, "ground_state": {"method": "r²SCAN", "program": "our DFT code", "energy_above_hull_meV_per_atom": 0, "magnetic_order": "antiferromagnetic"}, "notes_on_the_results": {"notes": ["Within 1.5 eV of the Fermi level the density of states, per eV and atom and averaged over about 0.1 eV, is highest (1.51) at the lower end of that range. Within 1.5 eV of the Fermi level it is lowest (0.14) at +0.05 eV."]}, "run_times": {"this_property": ["Our DFT code, r²SCAN single point with density of states (32 atoms, 140 k-points, 576-point k-mesh for the density of states, spin-polarised): 2.5 min on 16 vCPUs (AMD EPYC)."]}}